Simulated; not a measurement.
{"formula": "Zn2MoO4(SeO3)", "space_group": "P2_1", "property": "relaxed structure and ground state", "method": {"name": "r²SCAN+D4", "program": "dft", "in_general": "The crystal is relaxed with density functional theory in a plane-wave PAW code, using r²SCAN+D4, with spin. That is r²SCAN, a meta-GGA functional, with the D4 correction for dispersion forces. DFT starts from a learned potential's guess (PET-MAD or PET-OMat) where that lies near the starting structure, and from the starting structure too where the guess goes far. A few collinear magnetic orders are tried wherever a moment survives, and the relaxation keeps the starting symmetry unless such an order lowers it. All this is at 0 K, for perfectly ordered crystals, without zero-point energy, spin–orbit coupling or a Hubbard U. D4 adds an attraction between pairs of atoms, whose strength goes by their elements, their numbers of neighbours and their estimated charges, and a term for triples. For many elements the pairs' strength can change abruptly with the number of neighbours, which put steps of up to 40 meV per atom in the energies of their measured crystals as we scaled the cells. Such steps turned up with Be, Na, Mg, K, Ca, Cr, Mn, Fe, Co, Ni, Rb, Sr, Tc, Ru, Pd, In, Sn, Cs, Ba, Eu, Re, Os, Tl and Pb, though seldom with some of them. Smaller ones, of up to about 7 meV per atom, also turned up with some of the other elements, most often Mo and W."}, "structure": {"cell": {"a": 5.141, "b": 8.22, "c": 7.175, "beta": 98.44}, "sites": [["Zn", "2a", 0.0313, 0, 0.2724], ["Zn", "2a", 0.4417, 0.1802, 0.9897], ["Mo", "2a", 0.4294, 0.6662, 0.4845], ["Se", "2a", 0.0402, 0.8821, 0.8822], ["O", "2a", 0.1667, 0.3457, 0.9537], ["O", "2a", 0.2027, 0.6999, 0.875], ["O", "2a", 0.2275, 0.5101, 0.5518], ["O", "2a", 0.2479, 0.8473, 0.453], ["O", "2a", 0.263, 0.9768, 0.049], ["O", "2a", 0.2932, 0.1898, 0.3362], ["O", "2a", 0.4756, 0.1124, 0.734]], "relaxed_in": "r²SCAN+D4", "starting_structure": "a measured one from the Crystallography Open Database", "before_relaxation": {"space_group": "P2_1", "cell": {"a": 5.181, "b": 8.324, "c": 7.154, "beta": 98.41}, "sites": [["Zn", "2a", 0.0326, 0, 0.2727], ["Zn", "2a", 0.4387, 0.1808, 0.9939], ["Mo", "2a", 0.4259, 0.6681, 0.4849], ["Se", "2a", 0.0429, 0.8792, 0.8822], ["O", "2a", 0.1622, 0.3446, 0.9532], ["O", "2a", 0.2018, 0.6987, 0.8757], ["O", "2a", 0.2207, 0.5145, 0.5447], ["O", "2a", 0.2507, 0.8475, 0.4551], ["O", "2a", 0.2667, 0.9731, 0.0444], ["O", "2a", 0.304, 0.1872, 0.3297], ["O", "2a", 0.4735, 0.1173, 0.7305]]}}, "values": {"volume_Å3_per_atom": 13.63, "density_g_per_cm3": 4.62, "formation_energy_eV_per_atom": -1.655, "band_gap_eV": 4.13, "least_direct_gap_eV": 4.13, "magnetic_order": "none"}, "measured": ["Measured at 293 K: a = 5.181 Å, b = 8.324 Å, c = 7.154 Å and β = 98.41° (Nguyen et al., Inorganic Chemistry, 2011; COD 4325286). The relaxed volume is 1.7% smaller. In the measured cell, the relaxed fractional coordinates put every atom within 0.09 Å of its measured place."], "notes_on_the_results": {"notes": ["Relaxed Zn₂MoO₄(SeO₃): space group P2_1, 22 atoms in the primitive cell, 13.63 Å³ per atom, 4.62 g/cm³", "Neighbours: Zn1 has 6 O at 1.97 to 2.21 Å [ZnO₆ octahedron, uneven bonds, angles 69 to 108°]. Zn2 has 5 O (3 at 1.95, 1 at 1.98 and 1 at 2.71 Å) [1 more O at 2.91 Å]. Mo has 4 O at 1.75 to 1.79 Å [MoO₄ tetrahedron]. Se has 3 O at 1.72 Å [SeO₃ trigonal pyramid]. O1 and O2 have 1 Se at 1.72 Å and 2 Zn (1 at 1.95 and 1 at 2.19 to 2.21 Å). O3, O4 and O7 have 1 Mo at 1.75 to 1.77 Å and 1 Zn at 1.95 to 2.02 Å (Mo–O–Zn 134 to 148°). O5 has 1 Se at 1.72 Å and 2 Zn at 1.98 and 2.14 Å. O6 has 1 Mo at 1.79 Å and 2 Zn at 2.07 and 2.71 Å. The shortest Zn–Mo distance is 3.34 Å and Zn–Zn 3.47 Å.", "Formation energy: −1.655 eV per atom, from hcp Zn (space group P6_3/mmc), bcc Mo (space group Im-3m), trigonal Se (space group P3_121) and O₂ molecules.", "Magnetism: no moments survive from a start with parallel spins.", "Band gap (r²SCAN+D4): 4.13 eV, direct, at Γ."]}, "run_times": {"this_calculation": ["The learned potential PET-MAD, first guess at the structure, which DFT may not use (22 atoms): 18 s on 4 vCPUs (AMD EPYC).", "r²SCAN+D4 single point (22 atoms, 36 k-points, spin-polarised): 32 s on 4 vCPUs (AMD EPYC).", "r²SCAN+D4 single point (22 atoms, 144 k-points): 13 s on 16 vCPUs (AMD EPYC).", "r²SCAN+D4 relaxation (22 atoms, 36 k-points, 6 steps): 10 s on 16 vCPUs (AMD EPYC).", "r²SCAN+D4 single point with band energies (22 atoms, 36 k-points, bands at 94 k-points): 16 s on 16 vCPUs (AMD EPYC).", "r²SCAN+D4 single point with band energies (22 atoms, 36 k-points, bands at 11 k-points): 22 s on 4 vCPUs (AMD EPYC).", "Together these used 15 vCPU-minutes."]}}